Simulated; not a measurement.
{"formula": "N2O4", "space_group": "P2_1/c", "property": "band gap under pressure", "method": {"name": "r²SCAN+rVV10, from cells of slightly less and more volume with the shape and atoms relaxed, at 0 K", "program": "dft", "known_error": "In our tests of r²SCAN on nine mostly stiff crystals without moments, the gap's dE/d ln V was on average 1.0 eV from the measured one and its dE/dP 7 meV per GPa, though a soft crystal's error per GPa can be many times that."}, "notes": ["Its molecules, chains or layers are only weakly bound to one another, so the modulus, and any slope per GPa, is rough.", "The remaining notes are on the crystal's structure and ground state.", "In a crystal of molecules, the gap in r²SCAN+rVV10 was typically 35 to 45% narrower than by G₀W₀ in our tests."], "structure": {"cell": {"a": 5.824, "b": 4.578, "c": 6.292, "beta": 119.32}, "sites": [["N", "4e", 0.1628, 0.0058, 0.0187], ["O", "4e", 0.2031, 0.687, 0.4151], ["O", "4e", 0.2894, 0.2034, 0.142]], "relaxed_in": "r²SCAN+rVV10", "starting_structure": "a calculated one from the Materials Project"}, "values": {"gap_slope_with_pressure_meV_per_GPa": -99.8, "gap_slope_with_log_volume_eV": 1.3, "least_direct_gap_slope_with_log_volume_eV": 1.29, "hydrostatic_bulk_modulus_GPa": 13.0}, "measured": ["Measured on (NO)NO3 (ionic nitrosonium nitrate, orthorhombic, Pna21): bulk modulus 45.2 GPa (298 K, Birch-Murnaghan fit, extrapolated to zero pressure, X-ray diffraction compression).", "Measured on (NO)NO3 (ionic nitrosonium nitrate): bulk modulus 45 GPa (zero-pressure value from equation of state).", "Measured on (NO)NO3 (ionic nitrosonium nitrate, orthorhombic, Pna21): bulk modulus 42.3 GPa (298 K, Vinet fit, extrapolated to zero pressure, X-ray diffraction compression)."], "ground_state": {"method": "r²SCAN+rVV10", "program": "dft", "energy_above_hull_meV_per_atom": 0, "band_gap_eV": 2.94, "magnetic_order": "none"}, "notes_on_the_results": {"notes": ["With 2% less and more volume (steps of 0.02 in ln V), and the shape and atoms relaxed, the pressure changes by +0.29 and −0.23 GPa, which is a bulk modulus of 13.0 GPa. Each 1% of volume changes a by 0.33%, b by 0.45% and c by 0.20%, and the angles too.", "The r²SCAN+rVV10 gap changes by −26 meV when squeezed and by +26 meV when stretched, so dE/d ln V is 1.30 eV and dE/dP is −99.8 meV per GPa.", "The least direct gap changes by −26 meV when squeezed and by +26 meV when stretched, so its dE/d ln V is 1.29 eV and its dE/dP is −99.6 meV per GPa."]}, "run_times": {"this_property": ["r²SCAN+rVV10 relaxation in a fixed cell, 9 runs (12 atoms, 240 k-points): from 5 s (2 steps) to 16 s (5 steps) on 16 vCPUs (AMD EPYC), summing to 90 s.", "r²SCAN+rVV10 single point with band energies, 3 runs (12 atoms, 64 k-points): from 5 s (bands at 86 k-points) to 6 s (bands at 75 k-points) on 16 vCPUs (AMD EPYC), summing to 16 s.", "Together these used 28 vCPU-minutes."]}}